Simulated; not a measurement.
{"formula": "La2Ag6Al3", "space_group": "P-62m", "property": "Bader charges", "method": {"name": "r²SCAN, with Bader's analysis of the density", "program": "our DFT code", "known_error": "In our tests on over 100 crystals, our DFT code's and VASP's mean charges of an element differed by 0.01 e in the median, and by about 0.3 e at most, in perchlorates, where our DFT code's match a calculation with all the electrons."}, "notes": ["Sites are numbered by element in the order of the structure's list, and are given only where an element's atoms differ by 0.05 e or more.", "A Bader charge is not an oxidation state: in a salt it's usually smaller, and in an alloy it also counts how the atoms share the space.", "Our own script averages the atoms' charges, and gives any maximum of the density on a bond between two like atoms of a non-metal or metalloid to those atoms.", "Electrons between the atoms, as in an electride, count as an atom's unless the density has a maximum there."], "values": {"mean_charges_e": {"La": 1.47, "Ag": -0.89, "Al": 0.81}, "charges_of_unlike_sites_e": {"Ag1": -0.81, "Ag2": -0.97}, "mean_basin_volumes_Å3": {"La": 23.8, "Ag": 24.7, "Al": 14.4}}, "structure": {"cell": {"a": 7.845, "c": 4.477}, "sites": [["La", "2c", "1/3", "2/3", 0], ["Ag", "3f", 0.2035, 0, 0], ["Ag", "3g", 0.7063, 0, 0.5], ["Al", "3g", 0.3742, 0, 0.5]], "relaxed_in": "r²SCAN", "starting_structure": "a calculated one from the Alexandria database"}, "ground_state": {"method": "r²SCAN", "program": "our DFT code", "energy_above_hull_meV_per_atom": 96, "magnetic_order": "none"}, "run_times": {"this_property": ["Our DFT code, r²SCAN single point with Bader charges (11 atoms, 539 k-points): 50 s on 4 vCPUs (AMD EPYC)."]}}